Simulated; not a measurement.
{"formula": "ZnAl4As4Se", "space_group": "R3m", "property": "refractive index and optical absorption", "method": {"name": "r²SCAN by independent particles, moved to HSE06's gap, without excitons, local fields, phonons or spin–orbit coupling", "program": "dft", "known_error": "In our tests on 54 crystals with direct gaps over 1.2 eV, it missed the refractive index measured below the gap by 3% on average, while Abbe numbers were about a quarter too high, and absorption near the edge was often only half the measured."}, "notes": ["The onsets share the error of HSE06's gap. In our tests on 150 semiconductors to which it gave 1 to 4 eV, HSE06 missed the measured gap by 0.3 eV on average, and was up to about 1 eV too narrow in ionic ones.", "The remaining notes are on the crystal's structure and ground state.", "The gap in r²SCAN is typically 20 to 30% too narrow, by our tests."], "caution": "Some of these results are doubtful; see the notes after them.", "structure": {"cell": {"a": 4.014, "c": 49.143}, "sites": [["Zn", "3a", 0, 0, 0], ["Al", "3a", 0, 0, 0.1985], ["Al", "3a", 0, 0, 0.3984], ["Al", "3a", 0, 0, 0.5984], ["Al", "3a", 0, 0, 0.7984], ["As", "3a", 0, 0, 0.0488], ["As", "3a", 0, 0, 0.2489], ["As", "3a", 0, 0, 0.4487], ["As", "3a", 0, 0, 0.8487], ["Se", "3a", 0, 0, 0.6476]], "relaxed_in": "r²SCAN", "starting_structure": "a calculated one, made by putting other elements into a structure from the Materials Project or the Crystallography Open Database and relaxing it with the learned potential PET-OMat"}, "values": {"refractive_index_at_long_wavelengths": 2.76, "electronic_permittivity": 7.64, "refractive_index_at_589_nm": 3.0, "refractive_index_at_589_nm_by_polarisation": {"across c": 2.99, "along c": 3.02}, "birefringence_at_long_wavelengths": 0.018, "birefringence_at_589_nm": 0.03, "abbe_number": null, "onset_of_direct_absorption_at_1_per_μm_eV": 2.66, "onset_above_band_gap_eV": 0.52, "onset_of_direct_absorption_at_10_per_μm_eV": 3.66, "direct_absorption_at_589_nm_per_μm": 0, "efficiency_of_an_ideal_solar_cell_0.5_μm_thick_by_direct_absorption_percent": 7.7}, "ground_state": {"method": "r²SCAN", "program": "dft", "energy_above_hull_meV_per_atom": 4, "magnetic_order": "none"}, "notes_on_the_results": {"notes": ["Every transition is moved up by 0.34 eV, which makes the least direct gap 2.48 eV, as in HSE06. The band gap in HSE06 is 2.14 eV, and without phonons nothing is absorbed between the two.", "The transition across r²SCAN's least direct gap, at Γ, is allowed: its Kane energy 2|p|²/m is 3.9 eV, as a mean over polarisations (5.8 across c and 0.00 along c). That is summed over the 2 transitions within about 0.03 eV of the lowest. Another strong transition lies only 0.15 eV higher, and isn't counted.", "The polarisations' onsets lie close together: their spread, from where one reaches 1 per μm to where all do, is 0.01 eV.", "Up to 9 eV, the mean ε₂, smoothed, has a peak of 23 at 5.1 eV.", "The mean index rises by 0.2252 from 656 to 486 nm, for an Abbe number of 8.9, which doesn't count, since the crystal absorbs at or near those wavelengths.", "Sunlight (AM1.5G) offers 11.7 mA/cm² above the band gap of 2.14 eV, of which a film 500 nm thick on a mirror, with no reflection at its front, absorbs 4.6. With only the radiative loss of a perfect absorber with that gap, a film's efficiency would be 7.7%. That counts only direct absorption. With so indirect a gap a real film also absorbs with a phonon's help, as silicon does, and could be far more efficient.", "Spin–orbit coupling, which is left out, narrows the band gap by 0.09 eV, and may move the onsets by as much."]}, "run_times": {"this_property": ["HSE06 single point with band energies (10 atoms, 49 k-points, bands at 1 k-point): 79 s on 16 vCPUs (AMD EPYC).", "r²SCAN single point with independent-particle optics, 2 runs (10 atoms, 100 k-points): 12 s (1 k-point for the optics, 18 empty bands) and 2.0 min (43 empty bands) on 4 vCPUs (AMD EPYC).", "Together these used 30 vCPU-minutes."]}}